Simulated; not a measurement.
{"formula": "Al3O3N", "space_group": "Pnma", "property": "quasiparticle band gap", "method": {"name": "G₀W₀ from r²SCAN, without phonons or spin–orbit coupling", "program": "dft", "known_error": "In our tests on 11 crystals to which it gave over 7 eV, G₀W₀ from r²SCAN missed the measured band gap by 0.45 eV on average and by up to 0.9, and was too wide in all five oxides and too narrow in three of four fluorides."}, "notes": ["Excitons absorb light below this gap: by some tens of meV in a covalent semiconductor, by up to several tenths of an eV in an oxide, and by 1 to 4 eV where molecular ions or separate groups, such as NO₂⁻ or VO₄³⁻, hold them.", "The DFT code gives the quasiparticle levels, and our own scripts extrapolate them in plane waves and k-points and interpolate them onto a denser mesh of k-points.", "Coordinates of k are in the reciprocal axes of the conventional cell."], "caution": "Some of these results are doubtful; see the notes after them.", "values": {"band_gap_eV": 7.18, "gap_type": "direct, or nearly so", "valence_top_at": "Γ", "conduction_bottom_at": "Γ", "least_direct_gap_eV": 7.18, "numerical_error_eV": 0.07, "quasiparticle_weight_at_valence_top": 0.81, "quasiparticle_weight_at_conduction_bottom": 0.85, "gap_between_the_same_states_in_r²SCAN_eV": 5.05, "gap_between_the_same_states_with_bare_exchange_eV": 14.0}, "structure": {"cell": {"a": 5.66, "b": 5.613, "c": 7.995}, "sites": [["Al", "4a", 0, 0, 0], ["Al", "4c", 0.007, 0.25, 0.3822], ["Al", "4c", 0.2499, 0.25, 0.7429], ["O", "4c", 0.2405, 0.25, 0.9876], ["O", "8d", 0.0017, 0.0134, 0.7539], ["N", "4c", 0.2729, 0.25, 0.5083]], "relaxed_in": "r²SCAN", "starting_structure": "a calculated one from the Alexandria database"}, "ground_state": {"method": "r²SCAN", "program": "dft", "energy_above_hull_meV_per_atom": 54, "band_gap_eV": 5.05, "magnetic_order": "none"}, "notes_on_the_results": {"notes": ["Other k-points, in another valley or along a flat band, lie so near an edge in energy that whether the gap is direct is too close to tell. Taken at face value, the valence band is 0.05 eV lower at a point near k = (0.33, 0, 0) than at Γ.", "On 32 k-points, with the screening and the empty bands cut off at 100 eV, G₀W₀'s gap is an unconverged 6.79 eV. Extrapolating the mesh, from 8 and 32 points, changes that by −0.01 eV. Extrapolating the basis, by runs with harder PAW files and cutoffs of up to 260 eV on a coarser mesh, and by a remainder that is fitted to higher cutoffs in small cells, changes it by +0.39 eV. The numerical error is about ±0.07 eV, mostly from the basis."]}, "run_times": {"this_property": ["G₀W₀@r²SCAN quasiparticle energies with their ground state, 4 runs (28 atoms): from 5 s (2 k-points, 641 bands, 100 eV screening cutoff) to 44 s (2 k-points, 1,334 bands, 165 eV screening cutoff) on 4 vCPUs (AMD EPYC), summing to 84 s.", "G₀W₀@r²SCAN quasiparticle energies with their ground state, 2 runs (28 atoms): 24 s (32 k-points, 641 bands, 100 eV screening cutoff) and 42 s (2 k-points, 2,530 bands, 260 eV screening cutoff) on 16 vCPUs (AMD EPYC).", "r²SCAN single point with band energies (28 atoms, 36 k-points, bands at 5 k-points): 9 s on 4 vCPUs (AMD EPYC).", "Together these used 24 vCPU-minutes."]}}